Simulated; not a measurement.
{"formula": "Rb2ZnAsH", "space_group": "P2_1/m", "property": "spin–orbit splittings at the band edges", "method": {"name": "r²SCAN with spin–orbit coupling", "program": "dft", "known_error": "In our tests on 11 semiconductors with no atom heavier than tellurium, r²SCAN's split-off energies were typically 5% under the measured ones (in Carrier and Wei, arXiv:cond-mat/0403409), while its gaps are usually too narrow, and its spin splittings have had only one test against measurement (Sakano et al., arXiv:1205.3005)."}, "notes": ["The bands, and so the gap, were made self-consistent with spin–orbit coupling, with no atom moved.", "The crystal has an inversion, which with time reversal keeps every level twofold, so no band's spins are split.", "Coordinates of k are in the reciprocal axes of the conventional cell.", "The remaining notes are on the crystal's structure and ground state.", "The gap in r²SCAN+rVV10 is typically 20 to 30% too narrow, by our tests."], "structure": {"cell": {"a": 7.134, "b": 4.183, "c": 9.868, "beta": 109.6}, "sites": [["Rb", "2e", 0.1886, 0.25, 0.4048], ["Rb", "2e", 0.2192, 0.25, 0.9533], ["Zn", "2e", 0.5386, 0.25, 0.7551], ["As", "2e", 0.6399, 0.25, 0.2854], ["H", "2e", 0.7905, 0.25, 0.8228]], "relaxed_in": "r²SCAN+rVV10", "starting_structure": "a calculated one from the Alexandria database"}, "values": {"r²SCAN_gap_without_the_coupling_eV": 1.97, "r²SCAN_gap_with_the_coupling_eV": 1.97, "valence_top_at": "near k = (0.5, 0.42, 0)", "conduction_bottom_at": "near k = (0.31, 0, −0.25)", "valence_spin_splitting_meV": 0, "valence_spin_splitting_coefficient_α_eV_Å": 0, "conduction_spin_splitting_meV": 0, "conduction_spin_splitting_coefficient_α_eV_Å": 0}, "ground_state": {"method": "r²SCAN+rVV10", "program": "dft", "energy_above_hull_meV_per_atom": 27, "magnetic_order": "none"}, "notes_on_the_results": {"notes": ["Without the coupling, neither edge is a threefold level that lies clear of the other bands, so no split-off energy is given."]}, "run_times": {"this_property": ["r²SCAN single point, 2 runs (10 atoms): 8 s (36 k-points) and 24 s (144 k-points) on 4 vCPUs (Intel Xeon).", "r²SCAN single point with band energies (10 atoms, 36 k-points, bands at 98 k-points): 10 s on 16 vCPUs (Intel Xeon).", "r²SCAN single point with band energies, 2 runs (10 atoms, 36 k-points): 13 s (bands at 49 k-points) and 13 s (bands at 26 k-points) on 4 vCPUs (Intel Xeon).", "r²SCAN+SOC single point with band energies (10 atoms, 36 k-points, with a search for the band edges over many further k-points): 19 s on 16 vCPUs (Intel Xeon).", "Together these used 12 vCPU-minutes."]}}